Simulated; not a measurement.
{"formula": "Ag2Al2Se3S", "space_group": "C2", "property": "Raman spectrum", "method": {"name": "harmonic modes at Γ, from force constants, Born charges and Raman tensors by perturbation theory in r²SCAN, with Placzek's formula for a powder's areas at 532 nm and 300 K, off resonance", "program": "The DFT code, with our own scripts for the modes, their symmetries and their areas", "known_error": "In our tests on 40 insulators, half of 110 measured Raman lines were met within 1.4%, and nine in ten within 7%; the line of largest area was the one that is measured strongest in 8 of 10 crystals (whose spectra we took from memory), and no efficiency was set against a measured one."}, "notes": ["Strongest means of largest area. Widths aren't calculated, and a narrow line may stand taller.", "Only a few kinds of bond are examined in naming a mode's motion, so it may also stretch others.", "The remaining notes are on the crystal's structure and ground state.", "r²SCAN puts Cu's and Ag's filled d levels too high, so such a compound's gap is typically 0.6 to 1.1 eV too narrow, and can close."], "caution": "Some of these results are doubtful; see the notes after them.", "structure": {"cell": {"a": 12.223, "b": 5.982, "c": 5.883, "beta": 118.28}, "sites": [["Ag", "4c", 0.1158, 0, 0.8415], ["Al", "4c", 0.1233, 0.489, 0.3775], ["Se", "2a", 0, 0.7069, 0], ["Se", "4c", 0.2539, 0.7348, 0.7204], ["S", "2b", 0, 0.296, 0.5]], "relaxed_in": "r²SCAN", "starting_structure": "a calculated one from the Open Quantum Materials Database"}, "values": {"lines_allowed_by_symmetry": 21, "strongest_line_cm-1": 236, "strongest_line_percent_of_area": 28, "strongest_line_efficiency_1e-9_per_cm_per_sr": 480, "total_efficiency_1e-9_per_cm_per_sr": 1700, "lines": [{"frequency_cm-1": 26, "symmetry": "A", "area_percent_of_strongest": null, "kinetic_energy_and_motion": "Ag 73%, Se 22%"}, {"frequency_cm-1": 35, "symmetry": "B", "area_percent_of_strongest": null, "kinetic_energy_and_motion": "Ag 71%, Se 22%"}, {"frequency_cm-1": 54, "symmetry": "A", "area_percent_of_strongest": 4, "kinetic_energy_and_motion": "Ag 90%"}, {"frequency_cm-1": 64, "symmetry": "B", "area_percent_of_strongest": 53, "kinetic_energy_and_motion": "Ag 50%, Se 32%, Al 16%"}, {"frequency_cm-1": 96, "symmetry": "B", "area_percent_of_strongest": 15, "kinetic_energy_and_motion": "Ag 54%, Se 22%"}, {"frequency_cm-1": 96, "symmetry": "A", "area_percent_of_strongest": 10, "kinetic_energy_and_motion": "Ag 46%, Se 41%"}, {"frequency_cm-1": 149, "symmetry": "B", "area_percent_of_strongest": 16, "kinetic_energy_and_motion": "Se 76%, Ag 17%"}, {"frequency_cm-1": 151, "symmetry": "A", "area_percent_of_strongest": 19, "kinetic_energy_and_motion": "Se 75%, Ag 23%"}, {"frequency_cm-1": 151, "symmetry": "B", "area_percent_of_strongest": 14, "kinetic_energy_and_motion": "Se 82%"}, {"frequency_cm-1": 155, "symmetry": "A", "area_percent_of_strongest": 11, "kinetic_energy_and_motion": "Se 72%, Ag 17%"}, {"frequency_cm-1": 159, "symmetry": "B", "area_percent_of_strongest": 7, "kinetic_energy_and_motion": "Se 72%"}, {"frequency_cm-1": 171, "symmetry": "A", "area_percent_of_strongest": 90, "kinetic_energy_and_motion": "Se 89%"}, {"frequency_cm-1": 217, "symmetry": "B", "area_percent_of_strongest": 19, "kinetic_energy_and_motion": "S 88%"}, {"frequency_cm-1": 236, "symmetry": "A", "area_percent_of_strongest": 100, "kinetic_energy_and_motion": "S 62%, Al 20%"}, {"frequency_cm-1": 248, "symmetry": "B", "area_percent_of_strongest": 1, "kinetic_energy_and_motion": "Se 63%, S 20%, Al 17%"}, {"frequency_cm-1": 337, "symmetry": "B", "area_percent_of_strongest": "<1", "kinetic_energy_and_motion": "Al 72%, Se 28%; stretches Al–Se"}, {"frequency_cm-1": 344, "symmetry": "A", "area_percent_of_strongest": "<1", "kinetic_energy_and_motion": "Al 75%, Se 25%; stretches Al–Se"}, {"frequency_cm-1": 359, "symmetry": "A", "area_percent_of_strongest": "<1", "kinetic_energy_and_motion": "Al 91%; stretches Al–Se"}, {"frequency_cm-1": 364, "symmetry": "B", "area_percent_of_strongest": "<1", "kinetic_energy_and_motion": "Al 88%; stretches Al–Se"}, {"frequency_cm-1": 401, "symmetry": "A", "area_percent_of_strongest": "<1", "kinetic_energy_and_motion": "Al 72%, S 27%; stretches Al–S"}, {"frequency_cm-1": 420, "symmetry": "B", "area_percent_of_strongest": "<1", "kinetic_energy_and_motion": "S 55%, Al 45%; stretches Al–S"}], "optical_modes_by_where_symmetry_allows_them": {"Raman and infrared": "10A + 11B"}, "mean_electronic_permittivity": 5.89}, "ground_state": {"method": "r²SCAN", "program": "dft", "energy_above_hull_meV_per_atom": 3, "magnetic_order": "none"}, "notes_on_the_results": {"notes": ["Its lines under 50 cm⁻¹ aren't counted among the strongest, in the shares or in the efficiencies. They lie close to the laser's own line, and their areas go nearly as the inverse square of an unsure frequency. As calculated, and in percent of the strongest line above 50 cm⁻¹, those areas are 10 at 26 and 4 at 35 cm⁻¹.", "The line at 171 cm⁻¹ is 90% as strong as the strongest, so a small error could make them change places.", "In the vibration at 236 cm⁻¹, with the largest move of an atom taken as 0.1 Å, the first-order changes of length include +0.02 to +0.03 Å for Al–Se (2.39 Å long) and −0.08 Å for Ag–S (2.55 Å long).", "For the three strongest lines above 50 cm⁻¹, the sites with at least 15% of the kinetic energy are: S (62%) and Al (20%) in the A line at 236 cm⁻¹; Se2 (86%) in the A line at 171 cm⁻¹; Ag (50%), Se2 (19%) and Al (16%) in the B line at 64 cm⁻¹. An element's sites are numbered in the structure's order.", "With a least direct gap of only 1.96 eV in r²SCAN, the Raman strengths are rough, and in our test a gap of 1.2 eV gave ZnO the wrong strongest line. They grow fast as a gap narrows, so any error in the gap shows in them, and a laser of 2.33 eV that is near the real gap, or above it, gives other strengths, by resonance.", "Polar modes are given at their transverse frequencies, with only the Raman area that is scattered within about 15 cm⁻¹ of those. Their longitudinal and oblique waves scatter at other frequencies, up to 457 cm⁻¹, and are left out of the lines, the total and the shares.", "A separate calculation of its harmonic spectrum, by frozen waves, found no imaginary mode at its own wavevectors."]}, "run_times": {"this_property": ["r²SCAN DFPT Γ-point phonons, permittivity and Born charges with their ground state (8 atoms, 75 k-points, further k-points of its own for the field's response): 47 s on 16 vCPUs (AMD EPYC).", "r²SCAN DFPT Raman tensors and χ⁽²⁾ with their ground state (8 atoms, 4×4×4 k-mesh, 7×7×7 k-mesh for the density and further k-points of its own for the field's response): 6.6 min on 16 vCPUs (AMD EPYC).", "Together these used 2.0 vCPU-hours."]}}